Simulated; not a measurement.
{"formula": "BaIn6Sn2", "space_group": "P4/mmm", "property": "relaxed structure and formation energy", "method": {"name": "r²SCAN", "program": "dft", "known_error": "On alloys and other crystals with few anions or none in our tests, it missed measured formation enthalpies by 0.05 eV per atom and volumes by 1.5% on average. Its competing phases and elements may have used any of our builds. Put on one zero, their energies agreed within 0.13 meV per atom in nine of ten, but about one magnetic run in fifty ended in another state."}, "notes": ["A learned potential took the relaxation's first steps, and DFT finished it. No distortion of lower symmetry was looked for, except any that an order of spins or orbitals brings, so the crystal may be unstable against one.", "The values with spin–orbit coupling rest on a further run, with no atom moved. All the others leave it out.", "The hull is built from a list of measured and predicted phases of these elements, in the same method. Most of those were relaxed by a learned potential and then loosely by DFT, which in a few left the potential's cell as it was.", "The states at the Fermi level are averaged over about 0.1 eV.", "A label such as In1 counts that element's sites, in the structure's order.", "The formation energy is relative to bcc Ba, tetragonal In and grey Sn.", "Our list of phases has no other structure of this formula, so none was compared.", "r²SCAN puts grey tin, the reference for Sn, about 0.1 eV per atom too far below white tin, the metal (against the real difference in Mehl et al., arXiv:2010.07168). So a metal's formation energy can be about 0.1 eV too high for each Sn atom, as our fit to measured intermetallics also finds, with a wide scatter. That changes its energy above the hull only where elemental Sn is a competing phase."], "structure": {"cell": {"a": 4.781, "c": 11.642}, "sites": [["Ba", "1a", 0, 0, 0], ["In", "1b", 0, 0, 0.5], ["In", "1d", 0.5, 0.5, 0.5], ["In", "4i", 0, 0.5, 0.296], ["Sn", "2h", 0.5, 0.5, 0.1277]], "relaxed_in": "r²SCAN", "before_relaxation": {"source": "a calculated one from the Alexandria database", "space_group": "P4/mmm", "cell": {"a": 4.859, "c": 11.581}, "sites": [["Ba", "1a", 0, 0, 0], ["In", "1b", 0, 0, 0.5], ["In", "1d", 0.5, 0.5, 0.5], ["In", "4i", 0, 0.5, 0.295], ["Sn", "2h", 0.5, 0.5, 0.1264]]}}, "values": {"formation_energy_eV_per_atom": -0.195, "energy_above_hull_meV_per_atom": 93, "cohesive_energy_eV_per_atom": 2.75, "band_gap_eV": 0.0, "states_at_fermi_level_per_eV_per_atom": 0.45, "unenhanced_sommerfeld_coefficient_mJ_per_K2_per_mol_of_atoms": 1.06, "density_g_per_cm3": 6.64, "volume_Å3_per_atom": 29.57, "magnetic_order": "none", "formation_energy_with_spin_orbit_eV_per_atom": -0.196, "band_gap_with_spin_orbit_eV": 0.0, "states_at_fermi_level_with_spin_orbit_per_eV_per_atom": 0.44, "dimensions_of_bonding": 3, "is_polar": false, "nearest_neighbours_Å": {"Sn–Sn": 2.97, "In–Sn": 3.09, "In–In": 3.37, "Ba–Sn": 3.69}, "neighbours": {"Ba": "8 Sn at 3.69 Å and 8 In at 4.19 Å", "In1": "12 In (8 at 3.37 and 4 at 3.38 Å) [cuboctahedron]", "In2": "12 In (8 at 3.37 and 4 at 3.38 Å) [cuboctahedron]", "In3": "2 Sn at 3.09 Å, 8 In (4 at 3.37 and 4 at 3.38 Å) and 2 Ba at 4.19 Å", "Sn": "1 Sn at 2.97 Å, 4 In at 3.09 Å and 4 Ba at 3.69 Å"}, "lowest_mixture_of_other_formulas": [{"formula": "BaIn7", "space_group": "P4/mmm", "share_of_atoms": 0.593, "formation_energy_eV_per_atom": -0.326, "structure_is_by_analogy": true}, {"formula": "Sn", "share_of_atoms": 0.222}, {"formula": "BaIn4", "space_group": "I4/mmm", "share_of_atoms": 0.185, "formation_energy_eV_per_atom": -0.513, "structure_is_from": "the Materials Project"}], "energy_above_that_mixture_meV_per_atom": 93}, "notes_on_the_results": {"notes": ["No moments survive from a start with parallel spins."]}, "run_times": {"relaxation_and_ground_state": ["The learned potential PET-MAD, first guess at the structure, which DFT may not use (9 atoms): 13 s on 4 vCPUs (AMD EPYC).", "r²SCAN single point, 3 runs (9 atoms): from 8 s (128 k-points, light settings) to 14 s (128 k-points, spin-polarised, light settings) on 4 vCPUs (AMD EPYC), summing to 31 s.", "r²SCAN relaxation (9 atoms, 144 k-points, 9 steps): 36 s on 4 vCPUs (AMD EPYC).", "r²SCAN relaxation (9 atoms, 300 k-points, 6 steps): 10 s on 16 vCPUs (AMD EPYC).", "r²SCAN single point with band energies (9 atoms, 192 k-points, bands at 104 k-points): 10 s on 16 vCPUs (AMD EPYC).", "r²SCAN single point with density of states (9 atoms, 72 k-points, 576-point k-mesh for the density of states): 21 s on 4 vCPUs (AMD EPYC).", "r²SCAN+SOC single point with density of states (9 atoms, 72 k-points, 576-point k-mesh for the density of states): 26 s on 16 vCPUs (AMD EPYC).", "Together these used 19 vCPU-minutes."]}}